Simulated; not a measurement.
{"formula": "La3PtZn3", "space_group": "Imm2", "property": "orbital make-up of the electronic states", "method": {"name": "r²SCAN, with Löwdin's projections of the states", "program": "our DFT code", "known_error": "In our tests on 61 crystals, our DFT code and VASP agreed within 0.05 eV on a centre and 1 point on a share nine times in ten, but another choice of orbitals often changes a share by 10 to 60% of itself, and typically moves a centre by 0.1 eV, or by 0.3 for an early metal's d and 0.7 for a metal's p."}, "notes": ["Our DFT code projects the states on free atoms' orbitals, made orthogonal by Löwdin's method, and our own script averages over energy, so counts and shares are approximate.", "A shell's centre is the mean energy of the middle 80% of its filled states, over all its element's atoms, and its marks are the means around their 10% and 90% points. Its count includes its share of the bonds, so a formally empty shell has one too.", "In our tests against measurement (in arXiv:1505.05245 and arXiv:2007.11150), r²SCAN put the d states of Zn and Cd 1.6 to 3.2 eV too high.", "Energies are from the Fermi level, and states are counted down to −12 eV, or −17 for La 5d and Zn 3d. A shell may have gaps between its marks, so its centre is a mean and needn't be a level. Weight in a distant band can pull a mark far out, and the centre too.", "Densities of states are of both spins, and are converged to about 5%, except beside narrow peaks and in dips. Those at the Fermi level are averaged over about 0.1 eV, so beside a steep edge they take in its tail.", "The rest of the states lies in shells that aren't named, such as most elements' outer s, or in no orbital, as between the atoms. Most metals' empty p shells aren't projected on, so their neighbours' counts and shares take in part of that weight.", "The d shell of La is wide enough to take in part of the neighbours' states, so its weight in the filled states and at the Fermi level can be too high.", "The f shell of La is empty in the free atom, so its count is mixed in from other states, and its weight in the filled states and at the Fermi level depends much on the projection.", "These states are calculated without spin–orbit coupling, which would split Pt 5d."], "values": {"filled_shells": {"La 5d": {"electrons_per_atom": 2.5, "centre_eV": -1.8, "lower_mark_eV": -4.9, "upper_mark_eV": -0.2}, "La 4f": {"electrons_per_atom": 0.2, "centre_eV": -1.54, "lower_mark_eV": -4.6, "upper_mark_eV": -0.1}, "Pt 5d": {"electrons_per_atom": 9.0, "centre_eV": -3.47, "lower_mark_eV": -4.5, "upper_mark_eV": -2.6}, "Zn 3d": {"electrons_per_atom": 9.9, "centre_eV": -7.34, "lower_mark_eV": -7.6, "upper_mark_eV": -7.0}}, "states_at_the_fermi_level_per_eV_per_atom": 0.89, "mean_states_per_eV_per_atom_in_ranges_from_the_fermi_level": {"−1.5 to 0 eV": 0.63, "−0.3 to 0 eV": 0.74, "0 to 0.3 eV": 1.02, "0 to 1.5 eV": 0.98}, "shares_at_the_fermi_level_percent": {"La 5d": 64, "La 4f": 7, "Pt 5d": 3, "Zn 3d": 1, "the rest": 26}, "states_at_the_fermi_level_per_eV_per_atom_of_its_element": {"La 5d": 1.33, "La 4f": 0.15, "Pt 5d": 0.17, "Zn 3d": 0.012}}, "structure": {"cell": {"a": 3.923, "b": 4.545, "c": 19.865}, "sites": [["La", "2a", 0, 0, 0], ["La", "2a", 0, 0, 0.3669], ["La", "2b", 0, 0.5, 0.1733], ["Pt", "2b", 0, 0.5, 0.6129], ["Zn", "2a", 0, 0, 0.5423], ["Zn", "2a", 0, 0, 0.8137], ["Zn", "2b", 0, 0.5, 0.7444]], "relaxed_in": "r²SCAN", "starting_structure": "a calculated one from the Alexandria database"}, "ground_state": {"method": "r²SCAN", "program": "our DFT code", "energy_above_hull_meV_per_atom": 52, "magnetic_order": "none"}, "notes_on_the_results": {"notes": ["Within 1.5 eV of the Fermi level the density of states, per eV and atom and averaged over about 0.1 eV, is highest (1.18) at +0.30 eV. Within 1.5 eV of the Fermi level it is lowest (0.24) at the lower end of that range."]}, "run_times": {"this_property": ["Our DFT code, r²SCAN single point with density of states (7 atoms, 9×9×9 k-mesh, 17×17×17 k-mesh for the density of states): 79 s on 16 vCPUs (AMD EPYC)."]}}